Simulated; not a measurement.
{"formula": "Co2FeSnO6", "space_group": "R3", "property": "band gap and magnetic moments under pressure", "method": {"name": "r²SCAN+U (U = 2.3 eV on Co and 2.5 eV on Fe), from cells of slightly less and more volume with the shape and atoms relaxed, at 0 K", "program": "dft", "known_error": "In our tests of r²SCAN on nine mostly stiff crystals without moments, the gap's dE/d ln V was on average 1.0 eV from the measured one and its dE/dP 7 meV per GPa, though a soft crystal's error per GPa can be many times that, and those tests say nothing of a magnet's slopes."}, "notes": ["The slopes leave out spin–orbit coupling, which can change them.", "The remaining notes are on the crystal's structure and ground state.", "In our tests on oxides, the gap in r²SCAN with a U missed measured ones by 0.5 eV on average, and was about as often too wide as too narrow.", "r²SCAN+U can choose the wrong magnetic order, or give one to a crystal that really has none."], "caution": "Some of these results are doubtful; see the notes after them.", "structure": {"cell": {"a": 5.094, "c": 13.772}, "sites": [["Co", "3a", 0, 0, 0], ["Co", "3a", 0, 0, 0.4843], ["Fe", "3a", 0, 0, 0.6951], ["Sn", "3a", 0, 0, 0.2019], ["O", "9b", 0.0125, 0.3677, 0.2622], ["O", "9b", 0.0435, 0.6731, 0.7565]], "relaxed_in": "r²SCAN+U (U = 2.3 eV on Co and 2.5 eV on Fe)", "starting_structure": "a calculated one from the Alexandria database"}, "values": {"gap_slope_with_pressure_meV_per_GPa": -2.8, "gap_slope_with_log_volume_eV": 0.56, "least_direct_gap_slope_with_log_volume_eV": 1.14, "log_moment_slope_with_log_volume": 0.47, "hydrostatic_bulk_modulus_GPa": 199}, "ground_state": {"method": "r²SCAN+U", "program": "dft", "energy_above_hull_meV_per_atom": 84, "band_gap_eV": 2.18, "band_gap_with_spin_orbit_eV": 2.19, "magnetic_order": "ferrimagnetic"}, "notes_on_the_results": {"notes": ["With 2% less and more volume (steps of 0.02 in ln V), and the shape and atoms relaxed, in the same magnetic order, the pressure changes by +4.14 and −3.80 GPa, which is a bulk modulus of 199 GPa. Each 1% of volume changes a by 0.29% and c by 0.41%.", "The r²SCAN+U gap changes by −12 meV when squeezed and by +10 meV when stretched, so dE/d ln V is 0.56 eV and dE/dP is −2.8 meV per GPa.", "The least direct gap changes by −26 meV when squeezed and by +20 meV when stretched, so its dE/d ln V is 1.14 eV and its dE/dP is −5.8 meV per GPa.", "The integral of the spin density's size, which is 0.82 μB per atom, changes by −0.96% when squeezed and by +0.92% when stretched, so d ln m/d ln V is 0.47. The net moment doesn't change.", "A slope of under 1 eV in the volume is within the method's error, so even its sign is unsure."]}, "run_times": {"this_property": ["r²SCAN+U relaxation in a fixed cell, 5 runs (10 atoms, 432 k-points, spin-polarised): from 31 s (2 steps) to 62 s (5 steps) on 16 vCPUs (Intel Xeon), summing to 3.2 min.", "r²SCAN+U single point with band energies, 3 runs (10 atoms, 432 k-points, bands at 45 k-points, spin-polarised): 15 to 17 s each on 16 vCPUs (Intel Xeon), summing to 48 s.", "Together these used 65 vCPU-minutes."]}}